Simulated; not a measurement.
{"fragment": "CHNH", "formula": "CH2N", "face": "tetragonal WSi₂(112)", "about": "Part of a network of reactions for the thermal atomic layer deposition of WSi2 on itself. The slab was cut from the crystal at rev-vdW-DF2's lattice (a = 3.226, c = 7.858 Å), and is 8.4 Å thick, with its lowest 57% of atoms held and Si outermost. In rev-vdW-DF2 it had the lowest surface energy of 19 endings of 9 low-index faces that aren't polar, each in its smallest cell, at chemical potentials midway between those of the film's equilibria with its two neighbouring solids. In rev-vdW-DF2's tests of this slab with Cl, CO and an adatom, a finer k-mesh than the energies' moved an energy of adsorption by up to 0.005 eV (0.3%), a wider cell (where the site was the same) by 0.04 eV (2.4%), and more held layers by 0.09 eV (5.5%), where the percentages are of those energies' mean size. Its outer atoms shift off their symmetric places, in patterns that lie within 0.02 eV a cell of one another. The film is taken to be this form of the crystal, though it may grow in another, or be amorphous.", "method": "Plane-wave PAW DFT. rev-vdW-DF2 made the structures and vibrations, from starts that learned potentials proposed, and r²SCAN+rVV10, optB88-vdW and RPBE are single points on those structures. optB88-vdW is close kin to rev-vdW-DF2, so their agreement shows little, and RPBE has no dispersion, so it binds large fragments too weakly. A star marks what is adsorbed. Each fragment is alone in its cell on a clean face, where a film that grows is crowded and rough. Energies are electronic, with no zero-point energy unless they say so. The slab is W24Si60, with its lowest 48 atoms held, in a cell of 1.24 nm² by 25 Å, with a dipole correction. Its k-mesh is 2×2 shifted for structures and 3×3 for energies, which are extrapolated from a Gaussian smearing of 0.2 eV. Each energy had a search for lower electronic states. rev-vdW-DF2's also tested for a magnet, and the other methods have spin only where it found one. Free molecules and solids were relaxed in rev-vdW-DF2 too, in cells and meshes of their own, and each method has one cutoff for them and the slab. Atoms count as bonded within 1.22 times the sum of their covalent radii plus 0.1 Å, and hollows of different stacking aren't told apart. Wavenumbers are with the slab held still, so by the reduced mass the stretch of a bond to one of its atoms is too low, by up to about half where that atom is much the lighter.", "search": "The learned potential PET-MAD relaxed 40 starts, which were made by docking it at random sites. It then tried 16 changes to the lowest. Another learned potential relaxed 96 more starts. DFT relaxed 4 of the proposed structures.", "known_errors": ["Against 9 binding energies of H, O and small molecules on Ru, Rh and Ir, derived from measurements, the mean absolute error was 0.33 eV (29% of the mean size) in rev-vdW-DF2, 0.49 (43%) in r²SCAN+rVV10, 0.33 (29%) in optB88-vdW and 0.29 (25%) in RPBE. In rev-vdW-DF2, all of them were too strong. RPBE's error is mostly that of NH₃ and two alkanes, which it binds too weakly or not at all. In rev-vdW-DF2, 7 differences between them of over 0.2 eV (0.61 on average) were 25% off, and 100% had the right sign. So rev-vdW-DF2 missed our pass mark (0.2 eV and 25%, with differences under 50% off and 85% right in sign). Trends between faces are barely tested. No measured case had a halogen, a precursor or a large ligand, or was on Mo or a compound.", "A random 75 early fragments were searched again, about three times as hard and from another seed. In rev-vdW-DF2 that found a state over 0.1 eV lower (3% of a mean formation energy) in 6 of them, by at most 0.8 eV. The larger ones among them had had about 50 to 65 starts on PET-MAD, where later ones have 112."], "formation_energy_eV": {"reaction": "CH4(g) + NH3(g) → CHNH* + 2.5 H2(g)", "rev-vdW-DF2": 1.36, "r²SCAN+rVV10": 1.5, "optB88-vdW": 1.34, "RPBE": 2.03, "range": "0.69 eV, 44% of their mean size (0.16 eV without RPBE)", "signs": "agree"}, "in_rev-vdW-DF2": {"bonded": "C to 1 Si and 1 W; N to 1 Si", "bonds_to_the_slab_Å": {"C1–W(s)": [2.16], "C1–Si(s)": [2.36], "N3–Si(s)": [1.79]}, "own_bonds_Å": {"C1–H2": 1.11, "C1–N3": 1.34, "N3–H4": 1.02}, "bader_charge_e": -0.83, "bader_charges_e": {"C1": 0.22, "H2": 0.03, "N3": -1.47, "H4": 0.39}, "work_function_eV": {"clean": 4.63, "with_it": 4.04}, "d_band_centre_of_the_bonded_atoms_when_clean_eV": -0.31, "largest_move_of_a_slab_atom_Å": 0.25, "poses_and_their_eV_above_it_on_the_structures_mesh": [["C to 1 Si and 1 W; N to 1 Si", 0.0], ["C to 2 Si; N to 1 Si", 0.04], ["C to 1 Si and 1 W; N to 1 Si", 0.06], ["C to 1 Si; N to 1 Si", 0.13]], "structure_Å": "C1 0.00 0.00 1.06; H2 0.49 0.61 1.83; N3 -0.78 -0.98 1.52; H4 -0.92 -1.18 2.52; W(s) 0.19 0.23 -1.09; Si(s) -1.23 -1.68 -0.06"}, "run_times": ["a search for a fragment's poses with the learned potential PET-MAD (88 atoms): 153 s on 16 vCPUs (AMD EPYC).", "relaxations with a learned potential, and not DFT (88 atoms): 8 s on one shared H100.", "rev-vdW-DF2 relaxation of a slab, 5 runs (84 to 88 atoms): 26 to 205 s each on 16 vCPUs (AMD EPYC, Intel Xeon).", "rev-vdW-DF2 single point on a slab, with a search for lower electronic states, 4 runs (84 to 88 atoms): 16 to 597 s each on 16 vCPUs (AMD EPYC, Intel Xeon).", "r²SCAN+rVV10 single point on a slab, with a search for lower electronic states, 2 runs (84 to 88 atoms): 82 to 107 s each on 16 vCPUs (AMD EPYC).", "optB88-vdW single point on a slab, with a search for lower electronic states, 2 runs (84 to 88 atoms): 29 to 56 s each on 16 vCPUs (AMD EPYC).", "RPBE single point on a slab, with a search for lower electronic states, 2 runs (84 to 88 atoms): 19 to 52 s each on 16 vCPUs (AMD EPYC).", "rev-vdW-DF2 force constants of an adsorbate by finite differences in the DFT code (88 atoms): 483 s on 16 vCPUs (AMD EPYC)."]}